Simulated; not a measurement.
{"film": "amorphous In–Ga–Zn oxide (In:Ga:Zn = 1:3:6)", "defect": "an oxygen vacancy", "method": "Plane-wave PAW DFT in VASP 6.6.1, with the potentials In_d, Ga_d_GW, Zn, O and H, at 450 eV, in a periodic amorphous cell of about 72 metal atoms, made self-consistent at the one k-point (¼, ¼, ¼). Each run begins with a rough one in PBEsol, which in a charged cell gives a BRMIX warning, as it starts from neutral atoms. Every run is a single point at a structure that r²SCAN relaxed in our DFT code, in a cell that a learned potential had quenched. A defect's structure is a minimum from a search about one site. It needn't be the lowest there, nor its charge the stable one. The cell has one defect for about 100 O, and a uniform background cancels any charge. Its O are matched to the perfect film's by the least movement, which also names any vacant site, and a distance from the defect is from the nearest of that site and its H. r²SCAN and LAK are meta-GGAs, and HSE06 is a screened hybrid. A quadrupole coupling, as NMR sees it, is C_Q = eQV_zz/h, where V_zz is the largest principal value in size of the electric field gradient at the nucleus, with the atoms at rest and no spin. η is that tensor's asymmetry, from 0 to 1, and near 1 the sign of C_Q means little. Q is 2.85783 for ²H, −25.58 for ¹⁷O, 772 for ¹¹⁵In, 107 for ⁷¹Ga and 122 for ⁶⁷Zn, in mb (Pyykkö, Mol. Phys. 116, 1328, 2018), the last good to 8%. The cores are frozen, so their polarisation is left out. The atoms described are any H, any hydroxyl's O, the nearest metal to any H on metal and, where electrons are trapped, the nearby metal or pair of metals whose spheres gain most s electrons in r²SCAN. Beside an H, those must also match the metals that hold the electrons in our DFT code. If that leaves no O or no metal, the most changed one is added, which is that within 4 Å whose 1s level the defect moves most, up or down. In, Ga and Zn count as bonded to O within 2.65, 2.35 and 2.5 Å, and to H within 2.45, 2.2 and 2.25, and H to O within 1.3.", "film's_making": "The film is modelled by 8 cubic, periodic and stoichiometric cells of 154 atoms, with no surface and no hydrogen of their own. A learned potential cooled each from a melt, at 10 K/ps from 1,900 to 700 K, at no pressure. r²SCAN relaxed the cells to zero pressure, though a cube keeps a shear stress of about 1 GPa, and aged them: it put a vacancy (neutral, and +2) or a proton at each O, or a hydride beside each metal atom, relaxed, undid that and relaxed again, and kept any form that was over 0.04 eV lower with no O–O or metal–metal bond. A wider search can still find lower ones. A sputtered or ALD film isn't made so, and its structure may differ.", "known_errors": "Against PySCF's r²SCAN with all electrons in 11 small molecules, the gradients at In, Ga and Zn were on average 10 to 12% too small with the usual potentials, and 2 to 4% with semicore ones, which free the next s and p shells. With either they were about 4% too small at O, and 3% too large at H. In four cells of amorphous InGaZnO₄, semicore potentials raised In's by 10%, Ga's by 9% and Zn's by 4%. No value here is corrected for that. In five defects' cells with the usual potentials, a cutoff of 600 eV or four k-points moved an element's in r²SCAN by under 1% on average. No larger cell was tried, and no second code has repeated a film.", "lab_check": "Against seven measured couplings of Zn, Ga and O in crystalline oxides and hydroxides, r²SCAN's median miss was 20%, which misses our bar of 15%, LAK's 20% and HSE06's 18%. r²SCAN's were 20 to 26% too small at three Ga, 43% at the one Zn, and up to 17% too large at three O. With semicore potentials, which we tried afterwards, its median miss was 18%. We found none at In or H, or in a film.", "series": "Quadrupole couplings: oxygen vacancies in amorphous In–Ga–Zn oxide (In:Ga:Zn = 1:3:6)", "cell": {"name": "cell 2, site 146", "atoms_with_no_defect": "In7 Ga21 Zn42 O84", "side_Å": 12.38, "film's_density_g/cm³": 5.44}, "charge": "+2", "metals_about_the_vacant_site_in_the_perfect_film": "GaZn3", "atoms_within_4_Å_of_the_defect_or_described_below,_by_their_numbers_in_this_cell,_xyz_in_Å": "the vacant site: 0.00 0.00 0.00; O 141: 0.56 -1.05 1.51; Zn 53: 1.13 -1.70 -0.25; O 116: -0.12 1.88 1.46; O 104: -0.68 -2.06 -0.98; Zn 39: -2.19 -0.89 -0.38; Ga 8: 0.83 0.58 2.28; O 72: 2.43 -0.32 -0.92; O 134: -2.56 1.10 -0.46; Ga 13: -1.60 2.32 0.47; Zn 42: 0.91 2.53 -1.67; Ga 22: 3.09 1.05 0.22; O 110: -2.40 -1.66 1.51; Zn 64: -0.49 -2.34 2.36; O 99: 2.65 0.69 1.98; O 100: 1.10 1.24 -3.01; O 94: -0.44 3.42 -0.62; O 128: 2.45 2.70 -0.28; Ga 10: -0.97 -2.09 -2.85; Ga 20: 2.59 0.23 -2.73; O 103: -2.79 1.23 2.54", "about_this_form": ["This form is a minimum in r²SCAN, but not in HSE06. Relaxing it in HSE06 in our DFT code led to another structure, with a move of 1.2 Å and a formation energy about 0.3 eV lower. All values here, HSE06's included, are at r²SCAN's structure.", "The film doesn't go back once this defect is undone, so its changes include a lasting rearrangement."], "nuclei": [{"nucleus": "¹⁷O of atom 110", "is": "the most changed O within 4 Å", "neighbours_(and_how_many_O_each_metal_has)": "Ga at 1.83 Å (4 O), Zn at 2.05 Å (4 O), Zn at 2.20 Å (4 O), In at 2.24 Å (5 O)", "from_the_defect_Å": 3.28, "in_the_perfect_film": "Ga at 1.80 Å (4 O), Zn at 1.96 Å (5 O), In at 2.14 Å (5 O)", "moved_from_there_Å": 0.4, "in_the_perfect_film_in_r²SCAN": {"C_Q_MHz": 5.24, "η": 0.41}, "C_Q_MHz": {"r²SCAN": -2.5, "LAK": -2.36, "HSE06": -2.66}, "η": {"r²SCAN": 0.76, "LAK": 0.76, "HSE06": 0.73}}, {"nucleus": "⁶⁷Zn of atom 53", "is": "the most changed metal within 4 Å", "neighbours": "O at 1.96, 1.98, 2.01 and 2.05 Å; nearest metal Zn at 3.05 Å", "from_the_defect_Å": 2.05, "in_the_perfect_film": "O at 1.94, 1.99, 2.08 and 2.09 Å; nearest metal Zn at 3.17 Å", "moved_from_there_Å": 0.36, "in_the_perfect_film_in_r²SCAN": {"C_Q_MHz": 37.5, "η": 0.53}, "C_Q_MHz": {"r²SCAN": -12.5, "LAK": -12.8, "HSE06": -13.1}, "η": {"r²SCAN": 0.99, "LAK": 0.99, "HSE06": 0.99}}], "other_atoms_within_4_Å": {"columns": "the atom (and its neighbours), its distance from the defect in Å, C_Q in MHz in the perfect film in r²SCAN, the same here in r²SCAN, LAK and HSE06, and η here in r²SCAN", "rows": ["O 141 (GaZn2) 1.92 4.95 5.08 4.73 5.28 0.41", "O 116 (InGa2, was InGa2Zn) 2.38 3.38 4.70 4.37 4.94 0.76", "O 104 (GaZn3) 2.38 2.20 2.14 2.06 2.19 0.81", "Zn 39 (4 O, was 5 O) 2.39 3.7 10.0 10.2 10.3 0.89", "Ga 8 (4 O) 2.49 -13.3 -9.5 -9.4 -9.8 0.91", "O 72 (Ga2Zn2) 2.62 2.85 3.52 3.30 3.66 0.42", "O 134 (GaZn2) 2.82 5.47 5.83 5.43 6.01 0.54", "Ga 13 (4 O, was 5 O) 2.86 -22.5 -20.9 -21.1 -22.0 0.88", "Zn 42 (4 O) 3.17 34.6 -30.5 -30.5 -32.2 0.06", "Ga 22 (4 O) 3.27 -21.6 -15.2 -15.2 -15.9 0.56", "Zn 64 (4 O) 3.35 -31.0 29.0 29.6 29.6 0.73", "O 99 (InGa2) 3.38 4.99 4.79 4.51 5.01 0.66", "O 100 (GaZn2) 3.43 4.00 3.75 3.48 3.90 0.76", "O 94 (In2GaZn) 3.51 2.33 -2.11 -1.91 -2.23 0.78", "O 128 (InGa2Zn) 3.65 -4.25 -3.55 -3.37 -3.70 0.79", "Ga 10 (4 O) 3.67 -21.7 -21.1 -21.1 -22.2 0.74", "Ga 20 (4 O) 3.76 20.3 19.7 19.7 20.6 0.93", "O 103 (GaZn2, was Ga2Zn2) 3.97 -3.05 4.11 3.89 4.22 0.66"]}, "run_times": ["r²SCAN ground state, with core levels and field gradients, in VASP, 2 runs (153 to 154 atoms): 354 to 357 s each on 16 vCPUs (Intel Xeon).", "LAK ground state, with core levels and field gradients, in VASP (153 atoms): 559 s on 16 vCPUs (AMD EPYC).", "HSE06 ground state, with core levels and field gradients, in VASP (153 atoms): 3,351 s on 16 vCPUs (AMD EPYC)."]}